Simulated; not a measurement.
{"material": "amorphous B₀.₈Zn₀.₂O₁.₄ on GaN", "family": "amorphous insulators on GaN and silicon carbide", "design": {"channel": "GaN", "host": "B", "guest": "Zn", "share": 0.2, "nitrogen": 0}, "what": "one periodic stack of amorphous B₀.₈Zn₀.₂O₁.₄ and GaN(0001), with two interfaces", "formula": "Ga120Zn12B48H18N120O93", "method": "Quenched from the melt with the learned potential PET-MAD, and partly relaxed in r²SCAN with the channel's inner planes held. The barriers use this stack's line-up, HSE06 edges for the channel, and dielectric-dependent PBE0 edges for the vibrating glass. The channel is two mirrored halves, whose backs are capped with hydrogen and face each other across a gap.", "check_against_measurements": {"summary": "Barriers for holes were compared with 18 photoemission values from three groups, mostly of simple oxides on GaN. A change of insulator within one group's values was 0.63 eV off, against 1.03 eV for predicting no change, but among the metal oxides alone it was hardly better than predicting no change. Barriers for electrons failed the same check (1.6 eV off, no better than no change), and oxynitrides, the interface's own dipole and the other properties are unchecked.", "properties": {"barrier for holes": {"bar": "missed, with an error in a change of 0.63 eV, where 0.5 was allowed and predicting no change gives 1.03", "least_change_taken_as_resolved": "0.65 eV"}}, "failed": {"barrier for electrons": "an error in a change of 1.63 eV, against a bar of 0.50 and 1.60 for predicting no change"}}, "known_limit": "Against 12 measured cases on GaN and SiC, ten of this method's conduction edges were within about 0.8 eV, as often high as low. MgO's was about 3 eV too low, and that of an oxide of Al and Ti 1.5 eV too high. So a change in the barrier for electrons between insulators was no better than predicting none.", "caveats": ["By our own rule, a cell is partly crystallised if its cations' strongest Bragg peak is over half a perfect crystal's. Glassy ones have 0.15 to 0.4 of it, and some lie between.", "The hybrid's gaps of these glasses can miss those of real films by about 2 eV either way. Silica's is 9.9 eV against a measured 8.9 (Afanas'ev and Stesmans, 2000), and MgO's barriers on GaN are 2.3 eV for holes and 0.1 for electrons, against a measured 1.2 and 2.8 (Supardan and colleagues, 2019)."], "quench_ps": 14.1, "partly_crystallised": false, "strongest_bragg_peak_of_the_cations": 0.199, "barriers_ev": {"electrons": 3.865, "holes": 1.434}, "r2scan_gap_at_one_k_point_ev": 0.89, "largest_force_left_ev_angstrom": 0.204, "structure_from_learned_potential": {"lattice_angstrom": [[9.567, 5.524, 0.0], [-9.567, 5.524, 0.0], [0.0, 0.0, 48.919]], "sites_fractional": [["Ga", 0.0055, 0.4927, 0.5748], ["Ga", 0.1603, 0.827, 0.5714], ["Ga", 0.998, 0.0012, 0.5702], ["Ga", 0.1713, 0.3377, 0.5739], ["Ga", 0.3212, 0.6574, 0.5755], ["Ga", 0.333, 0.1616, 0.5726], ["Ga", 0.5053, 0.5057, 0.5722], ["Ga", 0.6731, 0.8408, 0.5746], ["Ga", 0.4963, 0.0018, 0.5734], ["Ga", 0.6681, 0.3323, 0.5666], ["Ga", 0.8294, 0.6648, 0.5723], ["Ga", 0.8352, 0.1682, 0.5699], ["N", 0.1621, 0.6627, 0.5595], ["N", 0.3287, 0.9937, 0.5596], ["N", 0.1694, 0.1679, 0.5605], ["N", 0.3406, 0.5016, 0.5598], ["N", 0.4969, 0.8306, 0.5639], ["N", 0.5001, 0.3324, 0.5606], ["N", 0.6703, 0.6746, 0.5598], ["N", 0.8323, 0.002, 0.5583], ["N", 0.6644, 0.1641, 0.5588], ["N", 0.8366, 0.5002, 0.5602], ["N", 0.9959, 0.8309, 0.5602], ["N", 0.0027, 0.3309, 0.5593], ["Ga", 0.1665, 0.6655, 0.5202], ["Ga", 0.3328, 0.999, 0.5199], ["Ga", 0.1673, 0.1679, 0.5204], ["Ga", 0.3339, 0.5004, 0.5204], ["Ga", 0.4992, 0.8319, 0.5217], ["Ga", 0.4985, 0.3334, 0.5197], ["Ga", 0.6672, 0.6684, 0.5201], ["Ga", 0.8326, 0.9996, 0.5192], ["Ga", 0.6662, 0.1649, 0.5189], ["Ga", 0.836, 0.5017, 0.5198], ["Ga", 0.9996, 0.8328, 0.5199], ["Ga", 0.0014, 0.334, 0.5199], ["N", 0.0, 0.5, 0.5074], ["N", 0.1667, 0.8333, 0.5074], ["N", 0.0, 0.0, 0.5074], ["N", 0.1667, 0.3333, 0.5074], ["N", 0.3333, 0.6667, 0.5074], ["N", 0.3333, 0.1667, 0.5074], ["N", 0.5, 0.5, 0.5074], ["N", 0.6667, 0.8333, 0.5074], ["N", 0.5, 0.0, 0.5074], ["N", 0.6667, 0.3333, 0.5074], ["N", 0.8333, 0.6667, 0.5074], ["N", 0.8333, 0.1667, 0.5074], ["Ga", 0.0, 0.5, 0.4674], ["Ga", 0.1667, 0.8333, 0.4674], ["Ga", 0.0, 0.0, 0.4674], ["Ga", 0.1667, 0.3333, 0.4674], ["Ga", 0.3333, 0.6667, 0.4674], ["Ga", 0.3333, 0.1667, 0.4674], ["Ga", 0.5, 0.5, 0.4674], ["Ga", 0.6667, 0.8333, 0.4674], ["Ga", 0.5, 0.0, 0.4674], ["Ga", 0.6667, 0.3333, 0.4674], ["Ga", 0.8333, 0.6667, 0.4674], ["Ga", 0.8333, 0.1667, 0.4674], ["N", 0.1667, 0.6667, 0.4543], ["N", 0.3333, 1.0, 0.4543], ["N", 0.1667, 0.1667, 0.4543], ["N", 0.3333, 0.5, 0.4543], ["N", 0.5, 0.8333, 0.4543], ["N", 0.5, 0.3333, 0.4543], ["N", 0.6667, 0.6667, 0.4543], ["N", 0.8333, 1.0, 0.4543], ["N", 0.6667, 0.1667, 0.4543], ["N", 0.8333, 0.5, 0.4543], ["N", 0.0, 0.8333, 0.4543], ["N", 1.0, 0.3333, 0.4543], ["Ga", 0.1667, 0.6667, 0.4143], ["Ga", 0.3333, 1.0, 0.4143], ["Ga", 0.1667, 0.1667, 0.4143], ["Ga", 0.3333, 0.5, 0.4143], ["Ga", 0.5, 0.8333, 0.4143], ["Ga", 0.5, 0.3333, 0.4143], ["Ga", 0.6667, 0.6667, 0.4143], ["Ga", 0.8333, 1.0, 0.4143], ["Ga", 0.6667, 0.1667, 0.4143], ["Ga", 0.8333, 0.5, 0.4143], ["Ga", 0.0, 0.8333, 0.4143], ["Ga", 1.0, 0.3333, 0.4143], ["N", 0.0, 0.5, 0.4012], ["N", 0.1667, 0.8333, 0.4012], ["N", 0.0, 0.0, 0.4012], ["N", 0.1667, 0.3333, 0.4012], ["N", 0.3333, 0.6667, 0.4012], ["N", 0.3333, 0.1667, 0.4012], ["N", 0.5, 0.5, 0.4012], ["N", 0.6667, 0.8333, 0.4012], ["N", 0.5, 0.0, 0.4012], ["N", 0.6667, 0.3333, 0.4012], ["N", 0.8333, 0.6667, 0.4012], ["N", 0.8333, 0.1667, 0.4012], ["Ga", 0.0, 0.5, 0.3612], ["Ga", 0.1667, 0.8333, 0.3612], ["Ga", 0.0, 0.0, 0.3612], ["Ga", 0.1667, 0.3333, 0.3612], ["Ga", 0.3333, 0.6667, 0.3612], ["Ga", 0.3333, 0.1667, 0.3612], ["Ga", 0.5, 0.5, 0.3612], ["Ga", 0.6667, 0.8333, 0.3612], ["Ga", 0.5, 0.0, 0.3612], ["Ga", 0.6667, 0.3333, 0.3612], ["Ga", 0.8333, 0.6667, 0.3612], ["Ga", 0.8333, 0.1667, 0.3612], ["N", 0.1667, 0.6667, 0.3481], ["N", 0.3333, 1.0, 0.3481], ["N", 0.1667, 0.1667, 0.3481], ["N", 0.3333, 0.5, 0.3481], ["N", 0.5, 0.8333, 0.3481], ["N", 0.5, 0.3333, 0.3481], ["N", 0.6667, 0.6667, 0.3481], ["N", 0.8333, 1.0, 0.3481], ["N", 0.6667, 0.1667, 0.3481], ["N", 0.8333, 0.5, 0.3481], ["N", 0.0, 0.8333, 0.3481], ["N", 1.0, 0.3333, 0.3481], ["H", 0.3333, 1.0, 0.3273], ["H", 0.1667, 0.1667, 0.3273], ["H", 0.3333, 0.5, 0.3273], ["H", 0.5, 0.8333, 0.3273], ["H", 0.6667, 0.6667, 0.3273], ["H", 0.6667, 0.1667, 0.3273], ["H", 0.8333, 0.5, 0.3273], ["H", 0.0, 0.8333, 0.3273], ["H", 1.0, 0.3333, 0.3273], ["Ga", 0.9988, 0.5035, 0.0009], ["Ga", 0.1707, 0.8372, 0.9992], ["Ga", 0.0019, 0.9999, 0.0016], ["Ga", 0.1649, 0.3311, 0.0001], ["Ga", 0.3256, 0.6583, 0.9983], ["Ga", 0.3298, 0.1605, 0.0019], ["Ga", 0.4907, 0.4966, 0.9995], ["Ga", 0.6701, 0.8332, 0.0005], ["Ga", 0.5041, 0.999, 0.9995], ["Ga", 0.6627, 0.3301, 0.0005], ["Ga", 0.835, 0.6637, 0.9997], ["Ga", 0.8369, 0.1699, 0.9999], ["N", 0.1672, 0.6696, 0.0125], ["N", 0.339, 0.9994, 0.0139], ["N", 0.1666, 0.1654, 0.0141], ["N", 0.3283, 0.4975, 0.0142], ["N", 0.498, 0.8274, 0.0114], ["N", 0.496, 0.3324, 0.0127], ["N", 0.6652, 0.6631, 0.0114], ["N", 0.8336, 0.0015, 0.0134], ["N", 0.6688, 0.1662, 0.013], ["N", 0.829, 0.496, 0.0138], ["N", 0.0008, 0.8306, 0.013], ["N", 0.0008, 0.3377, 0.0134], ["Ga", 0.1674, 0.6674, 0.0527], ["Ga", 0.3343, 0.9996, 0.0533], ["Ga", 0.1669, 0.1671, 0.0535], ["Ga", 0.3325, 0.4998, 0.0532], ["Ga", 0.4991, 0.8321, 0.0523], ["Ga", 0.4996, 0.3336, 0.0529], ["Ga", 0.6664, 0.6658, 0.0525], ["Ga", 0.8334, 0.0007, 0.0533], ["Ga", 0.6672, 0.1667, 0.0529], ["Ga", 0.8328, 0.4993, 0.0533], ["Ga", 0.0005, 0.8325, 0.0529], ["Ga", 0.0004, 0.3341, 0.053], ["N", 0.0, 0.5, 0.0662], ["N", 0.1667, 0.8333, 0.0662], ["N", 0.0, 0.0, 0.0662], ["N", 0.1667, 0.3333, 0.0662], ["N", 0.3333, 0.6667, 0.0662], ["N", 0.3333, 0.1667, 0.0662], ["N", 0.5, 0.5, 0.0662], ["N", 0.6667, 0.8333, 0.0662], ["N", 0.5, 0.0, 0.0662], ["N", 0.6667, 0.3333, 0.0662], ["N", 0.8333, 0.6667, 0.0662], ["N", 0.8333, 0.1667, 0.0662], ["Ga", 0.0, 0.5, 0.1062], ["Ga", 0.1667, 0.8333, 0.1062], ["Ga", 0.0, 0.0, 0.1062], ["Ga", 0.1667, 0.3333, 0.1062], ["Ga", 0.3333, 0.6667, 0.1062], ["Ga", 0.3333, 0.1667, 0.1062], ["Ga", 0.5, 0.5, 0.1062], ["Ga", 0.6667, 0.8333, 0.1062], ["Ga", 0.5, 0.0, 0.1062], ["Ga", 0.6667, 0.3333, 0.1062], ["Ga", 0.8333, 0.6667, 0.1062], ["Ga", 0.8333, 0.1667, 0.1062], ["N", 0.1667, 0.6667, 0.1193], ["N", 0.3333, 1.0, 0.1193], ["N", 0.1667, 0.1667, 0.1193], ["N", 0.3333, 0.5, 0.1193], ["N", 0.5, 0.8333, 0.1193], ["N", 0.5, 0.3333, 0.1193], ["N", 0.6667, 0.6667, 0.1193], ["N", 0.8333, 1.0, 0.1193], ["N", 0.6667, 0.1667, 0.1193], ["N", 0.8333, 0.5, 0.1193], ["N", 0.0, 0.8333, 0.1193], ["N", 1.0, 0.3333, 0.1193], ["Ga", 0.1667, 0.6667, 0.1593], ["Ga", 0.3333, 1.0, 0.1593], ["Ga", 0.1667, 0.1667, 0.1593], ["Ga", 0.3333, 0.5, 0.1593], ["Ga", 0.5, 0.8333, 0.1593], ["Ga", 0.5, 0.3333, 0.1593], ["Ga", 0.6667, 0.6667, 0.1593], ["Ga", 0.8333, 1.0, 0.1593], ["Ga", 0.6667, 0.1667, 0.1593], ["Ga", 0.8333, 0.5, 0.1593], ["Ga", 0.0, 0.8333, 0.1593], ["Ga", 1.0, 0.3333, 0.1593], ["N", 0.0, 0.5, 0.1724], ["N", 0.1667, 0.8333, 0.1724], ["N", 0.0, 0.0, 0.1724], ["N", 0.1667, 0.3333, 0.1724], ["N", 0.3333, 0.6667, 0.1724], ["N", 0.3333, 0.1667, 0.1724], ["N", 0.5, 0.5, 0.1724], ["N", 0.6667, 0.8333, 0.1724], ["N", 0.5, 0.0, 0.1724], ["N", 0.6667, 0.3333, 0.1724], ["N", 0.8333, 0.6667, 0.1724], ["N", 0.8333, 0.1667, 0.1724], ["Ga", 0.0, 0.5, 0.2124], ["Ga", 0.1667, 0.8333, 0.2124], ["Ga", 0.0, 0.0, 0.2124], ["Ga", 0.1667, 0.3333, 0.2124], ["Ga", 0.3333, 0.6667, 0.2124], ["Ga", 0.3333, 0.1667, 0.2124], ["Ga", 0.5, 0.5, 0.2124], ["Ga", 0.6667, 0.8333, 0.2124], ["Ga", 0.5, 0.0, 0.2124], ["Ga", 0.6667, 0.3333, 0.2124], ["Ga", 0.8333, 0.6667, 0.2124], ["Ga", 0.8333, 0.1667, 0.2124], ["N", 0.1667, 0.6667, 0.2254], ["N", 0.3333, 1.0, 0.2254], ["N", 0.1667, 0.1667, 0.2254], ["N", 0.3333, 0.5, 0.2254], ["N", 0.5, 0.8333, 0.2254], ["N", 0.5, 0.3333, 0.2254], ["N", 0.6667, 0.6667, 0.2254], ["N", 0.8333, 1.0, 0.2254], ["N", 0.6667, 0.1667, 0.2254], ["N", 0.8333, 0.5, 0.2254], ["N", 0.0, 0.8333, 0.2254], ["N", 1.0, 0.3333, 0.2254], ["H", 0.3333, 1.0, 0.2463], ["H", 0.1667, 0.1667, 0.2463], ["H", 0.3333, 0.5, 0.2463], ["H", 0.5, 0.8333, 0.2463], ["H", 0.6667, 0.6667, 0.2463], ["H", 0.6667, 0.1667, 0.2463], ["H", 0.8333, 0.5, 0.2463], ["H", 0.0, 0.8333, 0.2463], ["H", 1.0, 0.3333, 0.2463], ["O", 0.0615, 0.8802, 0.7127], ["B", 0.5461, 0.4479, 0.696], ["B", 0.725, 0.8207, 0.7353], ["O", 0.1088, 0.6411, 0.9053], ["B", 0.5, 0.6401, 0.8254], ["O", 0.1382, 0.4013, 0.7049], ["O", 0.335, 0.1409, 0.7822], ["B", 0.0982, 0.4899, 0.7821], ["O", 0.9209, 0.9621, 0.6939], ["Zn", 0.298, 0.4004, 0.7918], ["O", 0.5205, 0.3822, 0.6712], ["B", 0.5287, 0.0542, 0.9396], ["Zn", 0.6539, 0.0447, 0.6319], ["B", 0.8845, 0.9397, 0.95], ["Zn", 0.6038, 0.1458, 0.7426], ["B", 0.4493, 0.8886, 0.7811], ["B", 0.1872, 0.9045, 0.725], ["O", 0.339, 0.761, 0.7826], ["O", 0.963, 0.9132, 0.8682], ["B", 0.4523, 0.8118, 0.8444], ["O", 0.3912, 0.2529, 0.8721], ["O", 0.877, 0.9953, 0.6495], ["B", 0.0688, 0.4545, 0.6937], ["O", 0.5802, 0.578, 0.823], ["O", 0.3697, 0.5458, 0.9213], ["B", 0.6835, 0.9149, 0.7784], ["B", 0.2973, 0.6678, 0.8075], ["O", 0.8743, 0.1961, 0.9623], ["O", 0.4135, 0.6675, 0.7224], ["B", 0.0582, 0.7031, 0.8902], ["O", 0.8499, 0.4955, 0.7364], ["B", 0.2563, 0.8219, 0.6237], ["O", 0.1269, 0.2893, 0.9638], ["O", 0.1977, 0.3186, 0.6135], ["O", 0.2835, 0.3079, 0.9085], ["O", 0.3998, 0.0338, 0.932], ["B", 0.6564, 0.5229, 0.6177], ["B", 0.3481, 0.0424, 0.761], ["O", 0.329, 0.7518, 0.8311], ["O", 0.2364, 0.2351, 0.8129], ["B", 0.7795, 0.4981, 0.7147], ["O", 0.5533, 0.3723, 0.9235], ["B", 0.9519, 0.9042, 0.7157], ["O", 0.2211, 0.8754, 0.9628], ["O", 0.6539, 0.7285, 0.7146], ["B", 0.6288, 0.8038, 0.9441], ["B", 0.3907, 0.2482, 0.7606], ["O", 0.8064, 0.6285, 0.8344], ["Zn", 0.5777, 0.0168, 0.8873], ["Zn", 0.1728, 0.139, 0.6283], ["B", 0.9718, 0.9961, 0.6682], ["B", 0.8805, 0.9476, 0.8109], ["O", 0.1535, 0.5654, 0.8051], ["O", 0.8273, 0.1941, 0.6071], ["O", 0.0513, 0.775, 0.8333], ["O", 0.9834, 0.0042, 0.6077], ["O", 0.7792, 0.2733, 0.6454], ["O", 0.4548, 0.4904, 0.8811], ["O", 0.9787, 0.3878, 0.671], ["B", 0.9914, 0.6164, 0.6855], ["O", 0.8105, 0.9521, 0.7885], ["O", 0.2996, 0.535, 0.6411], ["O", 0.3245, 0.128, 0.6096], ["B", 0.8778, 0.5462, 0.9529], ["O", 0.9211, 0.445, 0.6109], ["O", 0.7955, 0.6249, 0.6105], ["O", 0.8534, 0.988, 0.8356], ["O", 0.0139, 0.3413, 0.9275], ["B", 0.7749, 0.9215, 0.9068], ["B", 0.2269, 0.4538, 0.6201], ["O", 0.9976, 0.9838, 0.9645], ["B", 0.331, 0.6734, 0.6461], ["Zn", 0.1834, 0.9046, 0.6725], ["O", 0.7464, 0.8741, 0.9613], ["O", 0.5815, 0.9265, 0.7912], ["B", 0.6673, 0.5518, 0.839], ["O", 0.6384, 0.4461, 0.7142], ["B", 0.5447, 0.319, 0.6502], ["O", 0.4249, 0.1707, 0.7424], ["O", 0.2721, 0.895, 0.7058], ["O", 0.8656, 0.8656, 0.7374], ["O", 0.7709, 0.2723, 0.7574], ["O", 0.9732, 0.9045, 0.8067], ["O", 0.4742, 0.1785, 0.6481], ["B", 0.6516, 0.3798, 0.9395], ["O", 0.134, 0.7789, 0.6088], ["Zn", 0.815, 0.2777, 0.9303], ["O", 0.6302, 0.3059, 0.9635], ["O", 0.1031, 0.0252, 0.6602], ["O", 0.8896, 0.9522, 0.9219], ["O", 0.3083, 0.9426, 0.6387], ["O", 0.3548, 0.7353, 0.6692], ["B", 0.4873, 0.3937, 0.8703], ["O", 0.7981, 0.4527, 0.9315], ["O", 0.28, 0.5878, 0.9623], ["O", 0.5531, 0.0077, 0.9631], ["O", 0.2088, 0.004, 0.8193], ["B", 0.8741, 0.9606, 0.8615], ["O", 0.5456, 0.5313, 0.6088], ["O", 0.7637, 0.2098, 0.6918], ["O", 0.5361, 0.7491, 0.8427], ["O", 0.8513, 0.5622, 0.6904], ["B", 0.8622, 0.4072, 0.7556], ["O", 0.787, 0.9696, 0.8808], ["Zn", 0.4113, 0.8288, 0.7043], ["O", 0.4467, 0.9994, 0.7676], ["O", 0.421, 0.4656, 0.9637], ["O", 0.5709, 0.0173, 0.7128], ["B", 0.85, 0.3113, 0.6211], ["O", 0.2151, 0.9423, 0.7512], ["O", 0.4697, 0.5107, 0.7012], ["B", 0.9343, 0.6768, 0.847], ["B", 0.5117, 0.6377, 0.7136], ["B", 0.3922, 0.5697, 0.9505], ["B", 0.6504, 0.0704, 0.6899], ["Zn", 0.3827, 0.2975, 0.9441], ["B", 0.0117, 0.2758, 0.9517], ["B", 0.862, 0.9658, 0.6223], ["O", 0.3885, 0.3643, 0.7598], ["Zn", 0.2526, 0.4945, 0.7347], ["B", 0.254, 0.1301, 0.8066], ["O", 0.0764, 0.582, 0.6998], ["O", 0.5203, 0.7049, 0.9569], ["B", 0.0759, 0.8936, 0.8206], ["Zn", 0.9511, 0.6222, 0.6298], ["O", 0.1833, 0.5066, 0.5986], ["O", 0.9865, 0.5328, 0.9632], ["O", 0.8335, 0.6321, 0.9624], ["O", 0.3872, 0.5927, 0.8079], ["O", 0.9489, 0.6299, 0.8716], ["O", 0.5109, 0.0626, 0.6094], ["B", 0.3027, 0.0045, 0.953], ["O", 0.7293, 0.9068, 0.6108], ["O", 0.607, 0.4371, 0.8559], ["O", 0.1688, 0.432, 0.7688], ["O", 0.6408, 0.4047, 0.6301], ["Zn", 0.1371, 0.5517, 0.9341], ["O", 0.112, 0.8493, 0.8922], ["O", 0.1676, 0.0839, 0.8894], ["O", 0.0428, 0.7036, 0.6627], ["O", 0.3063, 0.1244, 0.9638], ["B", 0.3721, 0.4532, 0.9039], ["B", 0.8424, 0.2896, 0.671], ["B", 0.0809, 0.9453, 0.8838], ["O", 0.654, 0.8595, 0.7522], ["B", 0.4093, 0.0827, 0.6263], ["O", 0.6198, 0.9917, 0.6675], ["O", 0.326, 0.7474, 0.6208], ["O", 0.9783, 0.4763, 0.7716], ["B", 0.2808, 0.2102, 0.8894], ["O", 0.6419, 0.843, 0.9172], ["O", 0.6353, 0.1143, 0.9193], ["O", 0.4938, 0.9332, 0.8575]]}, "structure_after_r2scan": {"lattice_angstrom": [[9.567, 5.524, 0.0], [-9.567, 5.524, 0.0], [0.0, 0.0, 48.919]], "sites_fractional": [["Ga", 0.0017, 0.4921, 0.5746], ["Ga", 0.1616, 0.8288, 0.5717], ["Ga", 0.9971, 0.0024, 0.571], ["Ga", 0.1708, 0.3386, 0.5749], ["Ga", 0.3192, 0.6572, 0.5766], ["Ga", 0.3319, 0.1614, 0.5731], ["Ga", 0.5034, 0.5041, 0.5723], ["Ga", 0.6721, 0.8398, 0.5746], ["Ga", 0.4964, 0.0015, 0.5728], ["Ga", 0.6623, 0.3317, 0.5733], ["Ga", 0.8315, 0.6653, 0.5725], ["Ga", 0.8339, 0.1693, 0.5712], ["N", 0.1611, 0.6621, 0.56], ["N", 0.3287, 0.9944, 0.5593], ["N", 0.1682, 0.1682, 0.5609], ["N", 0.34, 0.5025, 0.56], ["N", 0.4963, 0.8296, 0.5636], ["N", 0.4976, 0.3314, 0.5605], ["N", 0.671, 0.6741, 0.56], ["N", 0.8316, 0.0033, 0.5588], ["N", 0.6645, 0.168, 0.5599], ["N", 0.8321, 0.4975, 0.5609], ["N", 0.9966, 0.8325, 0.5605], ["N", 0.0018, 0.3306, 0.5596], ["Ga", 0.1663, 0.6653, 0.5205], ["Ga", 0.3328, 0.9993, 0.5199], ["Ga", 0.1676, 0.1682, 0.5207], ["Ga", 0.334, 0.5005, 0.5206], ["Ga", 0.499, 0.8316, 0.5218], ["Ga", 0.4997, 0.3331, 0.5204], ["Ga", 0.6674, 0.6683, 0.5203], ["Ga", 0.8326, 0.0002, 0.5196], ["Ga", 0.6664, 0.1673, 0.5201], ["Ga", 0.8336, 0.4994, 0.5207], ["Ga", 0.9994, 0.8328, 0.5201], ["Ga", 0.0011, 0.3336, 0.5202], ["N", 0.0, 0.5, 0.5074], ["N", 0.1667, 0.8333, 0.5074], ["N", 0.0, 0.0, 0.5074], ["N", 0.1667, 0.3333, 0.5074], ["N", 0.3333, 0.6667, 0.5074], ["N", 0.3333, 0.1667, 0.5074], ["N", 0.5, 0.5, 0.5074], ["N", 0.6667, 0.8333, 0.5074], ["N", 0.5, 0.0, 0.5074], ["N", 0.6667, 0.3333, 0.5074], ["N", 0.8333, 0.6667, 0.5074], ["N", 0.8333, 0.1667, 0.5074], ["Ga", 0.0, 0.5, 0.4674], ["Ga", 0.1667, 0.8333, 0.4674], ["Ga", 0.0, 0.0, 0.4674], ["Ga", 0.1667, 0.3333, 0.4674], ["Ga", 0.3333, 0.6667, 0.4674], ["Ga", 0.3333, 0.1667, 0.4674], ["Ga", 0.5, 0.5, 0.4674], ["Ga", 0.6667, 0.8333, 0.4674], ["Ga", 0.5, 0.0, 0.4674], ["Ga", 0.6667, 0.3333, 0.4674], ["Ga", 0.8333, 0.6667, 0.4674], ["Ga", 0.8333, 0.1667, 0.4674], ["N", 0.1667, 0.6667, 0.4543], ["N", 0.3333, 1.0, 0.4543], ["N", 0.1667, 0.1667, 0.4543], ["N", 0.3333, 0.5, 0.4543], ["N", 0.5, 0.8333, 0.4543], ["N", 0.5, 0.3333, 0.4543], ["N", 0.6667, 0.6667, 0.4543], ["N", 0.8333, 1.0, 0.4543], ["N", 0.6667, 0.1667, 0.4543], ["N", 0.8333, 0.5, 0.4543], ["N", 0.0, 0.8333, 0.4543], ["N", 1.0, 0.3333, 0.4543], ["Ga", 0.1667, 0.6667, 0.4143], ["Ga", 0.3333, 1.0, 0.4143], ["Ga", 0.1667, 0.1667, 0.4143], ["Ga", 0.3333, 0.5, 0.4143], ["Ga", 0.5, 0.8333, 0.4143], ["Ga", 0.5, 0.3333, 0.4143], ["Ga", 0.6667, 0.6667, 0.4143], ["Ga", 0.8333, 1.0, 0.4143], ["Ga", 0.6667, 0.1667, 0.4143], ["Ga", 0.8333, 0.5, 0.4143], ["Ga", 0.0, 0.8333, 0.4143], ["Ga", 1.0, 0.3333, 0.4143], ["N", 0.0, 0.5, 0.4012], ["N", 0.1667, 0.8333, 0.4012], ["N", 0.0, 0.0, 0.4012], ["N", 0.1667, 0.3333, 0.4012], ["N", 0.3333, 0.6667, 0.4012], ["N", 0.3333, 0.1667, 0.4012], ["N", 0.5, 0.5, 0.4012], ["N", 0.6667, 0.8333, 0.4012], ["N", 0.5, 0.0, 0.4012], ["N", 0.6667, 0.3333, 0.4012], ["N", 0.8333, 0.6667, 0.4012], ["N", 0.8333, 0.1667, 0.4012], ["Ga", 0.0, 0.5, 0.3612], ["Ga", 0.1667, 0.8333, 0.3612], ["Ga", 0.0, 0.0, 0.3612], ["Ga", 0.1667, 0.3333, 0.3612], ["Ga", 0.3333, 0.6667, 0.3612], ["Ga", 0.3333, 0.1667, 0.3612], ["Ga", 0.5, 0.5, 0.3612], ["Ga", 0.6667, 0.8333, 0.3612], ["Ga", 0.5, 0.0, 0.3612], ["Ga", 0.6667, 0.3333, 0.3612], ["Ga", 0.8333, 0.6667, 0.3612], ["Ga", 0.8333, 0.1667, 0.3612], ["N", 0.1667, 0.6667, 0.3481], ["N", 0.3333, 1.0, 0.3481], ["N", 0.1667, 0.1667, 0.3481], ["N", 0.3333, 0.5, 0.3481], ["N", 0.5, 0.8333, 0.3481], ["N", 0.5, 0.3333, 0.3481], ["N", 0.6667, 0.6667, 0.3481], ["N", 0.8333, 1.0, 0.3481], ["N", 0.6667, 0.1667, 0.3481], ["N", 0.8333, 0.5, 0.3481], ["N", 0.0, 0.8333, 0.3481], ["N", 1.0, 0.3333, 0.3481], ["H", 0.3333, 1.0, 0.3273], ["H", 0.1667, 0.1667, 0.3273], ["H", 0.3333, 0.5, 0.3273], ["H", 0.5, 0.8333, 0.3273], ["H", 0.6667, 0.6667, 0.3273], ["H", 0.6667, 0.1667, 0.3273], ["H", 0.8333, 0.5, 0.3273], ["H", 0.0, 0.8333, 0.3273], ["H", 1.0, 0.3333, 0.3273], ["Ga", 0.9992, 0.505, 0.0012], ["Ga", 0.1722, 0.8393, 0.9993], ["Ga", 0.002, 0.0006, 0.0018], ["Ga", 0.166, 0.333, 0.0003], ["Ga", 0.3264, 0.6605, 0.9988], ["Ga", 0.3306, 0.1625, 0.0014], ["Ga", 0.4912, 0.4978, 0.9994], ["Ga", 0.6696, 0.8337, 0.0006], ["Ga", 0.5056, 0.0007, 0.9996], ["Ga", 0.6629, 0.3316, 0.0007], ["Ga", 0.8353, 0.6646, 0.9996], ["Ga", 0.8379, 0.1719, 0.9998], ["N", 0.1678, 0.6715, 0.0128], ["N", 0.3406, 0.0021, 0.0139], ["N", 0.1672, 0.1666, 0.014], ["N", 0.3293, 0.4992, 0.0144], ["N", 0.499, 0.8292, 0.0118], ["N", 0.4959, 0.3337, 0.0129], ["N", 0.6659, 0.6643, 0.0116], ["N", 0.8336, 0.0026, 0.0135], ["N", 0.6701, 0.1682, 0.0132], ["N", 0.8294, 0.4974, 0.014], ["N", 0.0017, 0.8317, 0.013], ["N", 0.0018, 0.3393, 0.0136], ["Ga", 0.1674, 0.6677, 0.0527], ["Ga", 0.3346, 0.0002, 0.0532], ["Ga", 0.1671, 0.1673, 0.0534], ["Ga", 0.3326, 0.4999, 0.0533], ["Ga", 0.4992, 0.8325, 0.0523], ["Ga", 0.4993, 0.3337, 0.0528], ["Ga", 0.6665, 0.6658, 0.0524], ["Ga", 0.8334, 0.001, 0.0532], ["Ga", 0.6674, 0.1669, 0.0528], ["Ga", 0.8327, 0.4994, 0.0533], ["Ga", 0.0005, 0.8326, 0.0528], ["Ga", 0.0004, 0.3343, 0.053], ["N", 0.0, 0.5, 0.0662], ["N", 0.1667, 0.8333, 0.0662], ["N", 0.0, 0.0, 0.0662], ["N", 0.1667, 0.3333, 0.0662], ["N", 0.3333, 0.6667, 0.0662], ["N", 0.3333, 0.1667, 0.0662], ["N", 0.5, 0.5, 0.0662], ["N", 0.6667, 0.8333, 0.0662], ["N", 0.5, 0.0, 0.0662], ["N", 0.6667, 0.3333, 0.0662], ["N", 0.8333, 0.6667, 0.0662], ["N", 0.8333, 0.1667, 0.0662], ["Ga", 0.0, 0.5, 0.1062], ["Ga", 0.1667, 0.8333, 0.1062], ["Ga", 0.0, 0.0, 0.1062], ["Ga", 0.1667, 0.3333, 0.1062], ["Ga", 0.3333, 0.6667, 0.1062], ["Ga", 0.3333, 0.1667, 0.1062], ["Ga", 0.5, 0.5, 0.1062], ["Ga", 0.6667, 0.8333, 0.1062], ["Ga", 0.5, 0.0, 0.1062], ["Ga", 0.6667, 0.3333, 0.1062], ["Ga", 0.8333, 0.6667, 0.1062], ["Ga", 0.8333, 0.1667, 0.1062], ["N", 0.1667, 0.6667, 0.1193], ["N", 0.3333, 1.0, 0.1193], ["N", 0.1667, 0.1667, 0.1193], ["N", 0.3333, 0.5, 0.1193], ["N", 0.5, 0.8333, 0.1193], ["N", 0.5, 0.3333, 0.1193], ["N", 0.6667, 0.6667, 0.1193], ["N", 0.8333, 1.0, 0.1193], ["N", 0.6667, 0.1667, 0.1193], ["N", 0.8333, 0.5, 0.1193], ["N", 0.0, 0.8333, 0.1193], ["N", 1.0, 0.3333, 0.1193], ["Ga", 0.1667, 0.6667, 0.1593], ["Ga", 0.3333, 1.0, 0.1593], ["Ga", 0.1667, 0.1667, 0.1593], ["Ga", 0.3333, 0.5, 0.1593], ["Ga", 0.5, 0.8333, 0.1593], ["Ga", 0.5, 0.3333, 0.1593], ["Ga", 0.6667, 0.6667, 0.1593], ["Ga", 0.8333, 1.0, 0.1593], ["Ga", 0.6667, 0.1667, 0.1593], ["Ga", 0.8333, 0.5, 0.1593], ["Ga", 0.0, 0.8333, 0.1593], ["Ga", 1.0, 0.3333, 0.1593], ["N", 0.0, 0.5, 0.1724], ["N", 0.1667, 0.8333, 0.1724], ["N", 0.0, 0.0, 0.1724], ["N", 0.1667, 0.3333, 0.1724], ["N", 0.3333, 0.6667, 0.1724], ["N", 0.3333, 0.1667, 0.1724], ["N", 0.5, 0.5, 0.1724], ["N", 0.6667, 0.8333, 0.1724], ["N", 0.5, 0.0, 0.1724], ["N", 0.6667, 0.3333, 0.1724], ["N", 0.8333, 0.6667, 0.1724], ["N", 0.8333, 0.1667, 0.1724], ["Ga", 0.0, 0.5, 0.2124], ["Ga", 0.1667, 0.8333, 0.2124], ["Ga", 0.0, 0.0, 0.2124], ["Ga", 0.1667, 0.3333, 0.2124], ["Ga", 0.3333, 0.6667, 0.2124], ["Ga", 0.3333, 0.1667, 0.2124], ["Ga", 0.5, 0.5, 0.2124], ["Ga", 0.6667, 0.8333, 0.2124], ["Ga", 0.5, 0.0, 0.2124], ["Ga", 0.6667, 0.3333, 0.2124], ["Ga", 0.8333, 0.6667, 0.2124], ["Ga", 0.8333, 0.1667, 0.2124], ["N", 0.1667, 0.6667, 0.2254], ["N", 0.3333, 1.0, 0.2254], ["N", 0.1667, 0.1667, 0.2254], ["N", 0.3333, 0.5, 0.2254], ["N", 0.5, 0.8333, 0.2254], ["N", 0.5, 0.3333, 0.2254], ["N", 0.6667, 0.6667, 0.2254], ["N", 0.8333, 1.0, 0.2254], ["N", 0.6667, 0.1667, 0.2254], ["N", 0.8333, 0.5, 0.2254], ["N", 0.0, 0.8333, 0.2254], ["N", 1.0, 0.3333, 0.2254], ["H", 0.3333, 1.0, 0.2463], ["H", 0.1667, 0.1667, 0.2463], ["H", 0.3333, 0.5, 0.2463], ["H", 0.5, 0.8333, 0.2463], ["H", 0.6667, 0.6667, 0.2463], ["H", 0.6667, 0.1667, 0.2463], ["H", 0.8333, 0.5, 0.2463], ["H", 0.0, 0.8333, 0.2463], ["H", 1.0, 0.3333, 0.2463], ["O", 0.0671, 0.8644, 0.7132], ["B", 0.5995, 0.4651, 0.6846], ["B", 0.7359, 0.8046, 0.7362], ["O", 0.0939, 0.661, 0.9098], ["B", 0.5101, 0.6673, 0.8241], ["O", 0.1609, 0.3593, 0.7013], ["O", 0.3502, 0.1652, 0.7775], ["B", 0.1146, 0.4985, 0.7773], ["O", 0.9285, 0.9504, 0.6951], ["Zn", 0.3203, 0.4292, 0.7892], ["O", 0.6107, 0.4297, 0.6574], ["B", 0.5335, 0.0548, 0.9396], ["Zn", 0.6512, 0.032, 0.6302], ["B", 0.886, 0.9522, 0.9504], ["Zn", 0.6136, 0.1455, 0.7393], ["B", 0.4619, 0.9063, 0.7782], ["B", 0.1943, 0.8934, 0.7257], ["O", 0.3486, 0.7812, 0.7796], ["O", 0.9591, 0.9396, 0.8716], ["B", 0.4363, 0.8173, 0.8445], ["O", 0.4134, 0.2862, 0.8693], ["O", 0.8676, 0.9536, 0.6506], ["B", 0.091, 0.4096, 0.6892], ["O", 0.5986, 0.6148, 0.8223], ["O", 0.3668, 0.5514, 0.9219], ["B", 0.6859, 0.904, 0.7775], ["B", 0.3051, 0.6858, 0.8037], ["O", 0.8787, 0.201, 0.9625], ["O", 0.4314, 0.6414, 0.7167], ["B", 0.0545, 0.7296, 0.8935], ["O", 0.8758, 0.4814, 0.7291], ["B", 0.2582, 0.8216, 0.6242], ["O", 0.1305, 0.2942, 0.9639], ["O", 0.2003, 0.3141, 0.615], ["O", 0.2933, 0.3209, 0.9063], ["O", 0.4054, 0.0371, 0.9326], ["B", 0.6614, 0.5187, 0.6145], ["B", 0.3599, 0.0579, 0.7581], ["O", 0.3241, 0.7632, 0.8279], ["O", 0.2836, 0.2759, 0.8113], ["B", 0.8104, 0.4825, 0.7066], ["O", 0.5551, 0.3764, 0.9237], ["B", 0.9603, 0.8928, 0.7169], ["O", 0.2261, 0.8795, 0.9634], ["O", 0.6767, 0.7131, 0.7148], ["B", 0.6305, 0.8052, 0.9445], ["B", 0.3959, 0.2595, 0.754], ["O", 0.8277, 0.6778, 0.8343], ["Zn", 0.5819, 0.0098, 0.8873], ["Zn", 0.1718, 0.1332, 0.6297], ["B", 0.9722, 0.9737, 0.6689], ["B", 0.8848, 0.9625, 0.8126], ["O", 0.1653, 0.5765, 0.8002], ["O", 0.8277, 0.1969, 0.6087], ["O", 0.0741, 0.8264, 0.8366], ["O", 0.9819, 0.0053, 0.6084], ["O", 0.7869, 0.2935, 0.6466], ["O", 0.4698, 0.5169, 0.8821], ["O", 0.9883, 0.332, 0.6689], ["B", 0.0325, 0.5924, 0.6799], ["O", 0.8067, 0.9334, 0.7897], ["O", 0.2987, 0.533, 0.6421], ["O", 0.3219, 0.1204, 0.61], ["B", 0.8793, 0.5471, 0.9529], ["O", 0.9299, 0.4501, 0.6114], ["O", 0.8005, 0.627, 0.6118], ["O", 0.8399, 0.9931, 0.8366], ["O", 0.0183, 0.3491, 0.9278], ["B", 0.7738, 0.9382, 0.9079], ["B", 0.2281, 0.4493, 0.621], ["O", 0.9983, 0.9888, 0.9647], ["B", 0.3393, 0.6746, 0.6456], ["Zn", 0.1949, 0.8977, 0.6743], ["O", 0.7482, 0.8754, 0.9617], ["O", 0.5936, 0.9392, 0.7875], ["B", 0.688, 0.5938, 0.8385], ["O", 0.6717, 0.4438, 0.7047], ["B", 0.5769, 0.3188, 0.6408], ["O", 0.4285, 0.1774, 0.7372], ["O", 0.2761, 0.8719, 0.7076], ["O", 0.8783, 0.8593, 0.7392], ["O", 0.7683, 0.2744, 0.7569], ["O", 0.0081, 0.9674, 0.8102], ["O", 0.4873, 0.1848, 0.6461], ["B", 0.6516, 0.3811, 0.9399], ["O", 0.1388, 0.7882, 0.609], ["Zn", 0.818, 0.2784, 0.9295], ["O", 0.6272, 0.3085, 0.9641], ["O", 0.1051, 0.0096, 0.6606], ["O", 0.8909, 0.9815, 0.923], ["O", 0.3163, 0.9424, 0.6399], ["O", 0.3826, 0.7493, 0.6671], ["B", 0.5064, 0.4278, 0.8692], ["O", 0.7983, 0.4502, 0.9322], ["O", 0.2809, 0.5928, 0.9629], ["O", 0.5583, 0.0103, 0.9636], ["O", 0.2423, 0.0393, 0.8169], ["B", 0.8672, 0.9782, 0.8628], ["O", 0.5519, 0.5344, 0.6089], ["O", 0.7654, 0.2087, 0.6919], ["O", 0.5295, 0.7649, 0.8432], ["O", 0.8901, 0.5384, 0.6828], ["B", 0.8733, 0.4015, 0.7519], ["O", 0.7797, 0.9903, 0.8822], ["Zn", 0.4224, 0.8106, 0.7046], ["O", 0.4614, 0.0214, 0.7661], ["O", 0.4191, 0.4666, 0.9639], ["O", 0.5773, 0.0066, 0.7116], ["B", 0.8548, 0.3177, 0.622], ["O", 0.2257, 0.9509, 0.7506], ["O", 0.5177, 0.5212, 0.6892], ["B", 0.9525, 0.7213, 0.8479], ["B", 0.5388, 0.6271, 0.7077], ["B", 0.3918, 0.5731, 0.9509], ["B", 0.659, 0.0667, 0.6892], ["Zn", 0.3803, 0.2999, 0.9429], ["B", 0.0162, 0.2817, 0.9516], ["B", 0.8583, 0.9517, 0.6231], ["O", 0.3907, 0.3752, 0.7519], ["Zn", 0.2812, 0.4546, 0.7307], ["B", 0.287, 0.1641, 0.8037], ["O", 0.1093, 0.5446, 0.6924], ["O", 0.5223, 0.707, 0.9578], ["B", 0.106, 0.9416, 0.8215], ["Zn", 0.9594, 0.6283, 0.6303], ["O", 0.1856, 0.4999, 0.5992], ["O", 0.9875, 0.5347, 0.9639], ["O", 0.8333, 0.6315, 0.9626], ["O", 0.404, 0.6193, 0.8051], ["O", 0.9589, 0.6655, 0.8721], ["O", 0.5095, 0.0548, 0.6091], ["B", 0.3058, 0.0078, 0.9529], ["O", 0.7268, 0.9028, 0.6111], ["O", 0.6315, 0.4827, 0.8562], ["O", 0.1903, 0.4457, 0.7646], ["O", 0.6387, 0.3753, 0.6138], ["Zn", 0.139, 0.561, 0.9339], ["O", 0.101, 0.8733, 0.8977], ["O", 0.1893, 0.105, 0.8835], ["O", 0.0876, 0.6958, 0.6598], ["O", 0.3069, 0.1275, 0.9634], ["B", 0.3788, 0.4676, 0.9034], ["B", 0.8486, 0.2775, 0.6703], ["B", 0.0829, 0.97, 0.8846], ["O", 0.6562, 0.8349, 0.7526], ["B", 0.4105, 0.0778, 0.626], ["O", 0.6434, 0.9959, 0.6662], ["O", 0.3244, 0.7438, 0.6198], ["O", 0.9869, 0.4698, 0.7682], ["B", 0.2983, 0.2334, 0.8856], ["O", 0.643, 0.8447, 0.9178], ["O", 0.6406, 0.1131, 0.9195], ["O", 0.4576, 0.9203, 0.8619]]}, "definitions": "The barrier for holes is the channel's valence edge less the insulator's, and that for electrons is the insulator's conduction edge less the channel's. By our own rule, the glass's valence edge passes over one filled level for every 20 anions, which in oxides usually puts it 0.2 to 0.7 eV under the highest, and with nitrogen can put it further. Its conduction edge passes over up to as many empty levels that are spread over fewer than ten atoms.", "run_times": ["r²SCAN and HSE06 on the channel's crystal (4 atoms): 11 s on 16 vCPUs (Intel Xeon).", "melt, quench and vibrations of the glass with PET-MAD, 6 runs (132 atoms): 1,327 to 2,971 s each on 4 vCPUs (AMD EPYC, Intel Xeon).", "r²SCAN relaxation of the glass in the DFT code, 6 runs (132 atoms): 280 to 885 s each on 16 vCPUs (Intel Xeon).", "levels of the glass in the DFT code, once with HSE06 and twice with dielectric-dependent PBE0, 6 runs (132 atoms): 388 to 626 s each on 16 vCPUs (Intel Xeon).", "melt and quench of the insulator on the channel with PET-MAD, 10 runs (321 atoms): 849 to 1,729 s each on 16 vCPUs (AMD EPYC, Intel Xeon).", "r²SCAN relaxation of the stack in the DFT code, 10 runs (411 atoms): 554 to 1,565 s each on 16 vCPUs (Intel Xeon)."]}